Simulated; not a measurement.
{"formula": "Sn3AsS6", "space_group": "P2_1/m", "property": "electric field gradients and quadrupole couplings", "method": {"name": "r²SCAN+rVV10", "program": "dft", "known_error": "In our tests on 74 crystals, 83 quadrupole couplings of various elements lay typically 10% from the measured ones, and within 25% four times in five, though small ones can be far off."}, "notes": ["The gradients are for atoms at rest. Vzz is the tensor's principal value of largest size. A coupling is the size of eQVzz/h, for the isotope's tabulated quadrupole moment Q (Stone, IAEA, INDC(NDS)-0833, 2021). A site's number counts its element's sites in the structure's order.", "Spin–orbit coupling is left out, which can move the gradients at and beside Sn. In our tests it moved some heavy elements' by next to nothing, and Bi's in Bi₂Se₃ by over half."], "values": {"sites": {"Sn1": {"Vzz_1e21_V_per_m2": -13.4, "asymmetry": 0.39}, "Sn2": {"Vzz_1e21_V_per_m2": 2.17, "asymmetry": 0.3}, "Sn3": {"Vzz_1e21_V_per_m2": 1.51, "asymmetry": 0.67}, "As": {"Vzz_1e21_V_per_m2": -14.9, "asymmetry": 0.01, "Vzz_axis": "at 53° to its shortest bond (to S)", "isotope": "75As", "quadrupole_coupling_size_MHz": 112, "highest_NQR_line_MHz": 56.1}, "S1": {"Vzz_1e21_V_per_m2": -18.5, "asymmetry": 0.65, "isotope": "33S", "quadrupole_coupling_size_MHz": 31.0, "highest_NQR_line_MHz": 16.5}, "S2": {"Vzz_1e21_V_per_m2": -6.41, "asymmetry": 0.41, "isotope": "33S", "quadrupole_coupling_size_MHz": 10.7, "highest_NQR_line_MHz": 5.52}, "S3": {"Vzz_1e21_V_per_m2": 6.1, "asymmetry": 0.0, "isotope": "33S", "quadrupole_coupling_size_MHz": 10.2, "highest_NQR_line_MHz": 5.12}, "S4": {"Vzz_1e21_V_per_m2": -1.76, "asymmetry": 0.57, "isotope": "33S", "quadrupole_coupling_size_MHz": 2.96, "highest_NQR_line_MHz": 1.56}, "S5": {"Vzz_1e21_V_per_m2": 10.6, "asymmetry": 0.38, "isotope": "33S", "quadrupole_coupling_size_MHz": 17.8, "highest_NQR_line_MHz": 9.13}, "S6": {"Vzz_1e21_V_per_m2": 5.24, "asymmetry": 0.06, "isotope": "33S", "quadrupole_coupling_size_MHz": 8.8, "highest_NQR_line_MHz": 4.4}}}, "structure": {"cell": {"a": 11.214, "b": 3.652, "c": 12.28, "beta": 104.35}, "sites": [["Sn", "2e", 0.0497, 0.25, 0.357], ["Sn", "2e", 0.4304, 0.25, 0.8708], ["Sn", "2e", 0.6492, 0.25, 0.5506], ["As", "2e", 0.8406, 0.25, 0.0526], ["S", "2e", 0.027, 0.25, 0.8795], ["S", "2e", 0.2719, 0.25, 0.3066], ["S", "2e", 0.3949, 0.25, 0.0695], ["S", "2e", 0.4382, 0.25, 0.5999], ["S", "2e", 0.7477, 0.25, 0.2002], ["S", "2e", 0.8529, 0.25, 0.4942]], "relaxed_in": "r²SCAN+rVV10", "starting_structure": "a calculated one from the Alexandria database"}, "ground_state": {"method": "r²SCAN+rVV10", "program": "dft", "energy_above_hull_meV_per_atom": 130, "magnetic_order": "none"}, "notes_on_the_results": {"notes": ["By Löwdin's projections, As's p orbital along the axis of Vzz holds 1.04 electrons, and the two across it 0.81 each on average. These counts move charge from anions to cations, so they compare only between sites with like neighbours, and to about 0.03 electron. In our tests such counts followed large changes of a gradient, but not always those of about 10%.", "At Sn1, Sn2, Sn3, S1, S2, S3, S4, S5 and S6, a coarser mesh of k-points may change the gradient by up to a quarter, or by 0.04 × 10²¹ V/m² where it is small."]}, "run_times": {"this_property": ["r²SCAN+rVV10 single point with electric field gradients, 2 runs (20 atoms): 27 s (192 k-points) and 54 s (420 k-points) on 16 vCPUs (AMD EPYC).", "r²SCAN+rVV10 single point (20 atoms, 192 k-points): 34 s on 16 vCPUs (AMD EPYC).", "Together these used 31 vCPU-minutes."]}}